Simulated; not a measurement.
{"formula": "ScPd4", "space_group": "Imma", "property": "electric field gradients and quadrupole couplings", "method": {"name": "r²SCAN", "program": "our DFT code", "known_error": "In our tests on 74 crystals, 83 quadrupole couplings of various elements lay typically 10% from the measured ones, and within 25% four times in five, though small ones can be far off."}, "notes": ["The gradients are for atoms at rest. Vzz is the tensor's principal value of largest size. A coupling is the size of eQVzz/h, for the isotope's tabulated quadrupole moment Q (Stone, IAEA, INDC(NDS)-0833, 2021). A site's number counts its element's sites in the structure's order."], "caution": "Some of these results are doubtful; see the notes after them.", "values": {"sites": {"Sc": {"Vzz_1e21_V_per_m2": 0.73, "asymmetry": 0.23, "Vzz_axis": "along c (towards a neighbouring Pd)", "isotope": "45Sc", "quadrupole_coupling_size_MHz": 3.89, "highest_NQR_line_MHz": 0.829}, "Pd1": {"Vzz_1e21_V_per_m2": -5.86, "asymmetry": 0.16, "isotope": "105Pd", "quadrupole_coupling_size_MHz": 93.5, "highest_NQR_line_MHz": 27.9}, "Pd2": {"Vzz_1e21_V_per_m2": -6.95, "asymmetry": 0.69, "isotope": "105Pd", "quadrupole_coupling_size_MHz": 111, "highest_NQR_line_MHz": 30.9}, "Pd3": {"Vzz_1e21_V_per_m2": -3.26, "asymmetry": 0.89, "isotope": "105Pd", "quadrupole_coupling_size_MHz": 52.0, "highest_NQR_line_MHz": 14.0}}}, "structure": {"cell": {"a": 4.205, "b": 5.497, "c": 13.678}, "sites": [["Sc", "4e", 0, 0.25, 0.395], ["Pd", "4a", 0, 0, 0], ["Pd", "4e", 0, 0.25, 0.603], ["Pd", "8h", 0, 0.0029, 0.806]], "relaxed_in": "r²SCAN", "starting_structure": "a calculated one from the Alexandria database"}, "ground_state": {"method": "r²SCAN", "program": "our DFT code", "energy_above_hull_meV_per_atom": 66, "magnetic_order": "none"}, "notes_on_the_results": {"notes": ["The gradient at Pd1, Pd2 and Pd3 is what is left of large parts that cancel. In our repeats of gradients over 0.3 × 10²¹ V/m² that passed our other checks, our DFT code's and VASP's sizes differed by over a quarter at 3 of 36 sites of Pd and 12 of 55 of Pt.", "At Pd1, Pd2 and Pd3, a coarser mesh of k-points may change the gradient by up to a quarter, or by 0.04 × 10²¹ V/m² where it is small.", "Where the asymmetry is near 1, Vzz's sign and axis say little."]}, "run_times": {"this_property": ["Our DFT code, r²SCAN single point with electric field gradients, 2 runs (10 atoms): 17 s (1,125 k-points) and 31 s (2,560 k-points) on 16 vCPUs."]}}